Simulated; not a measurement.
{"material": "amorphous Zn₀.₉Y₀.₁O₁.₀₅ on InAlAs₂", "family": "amorphous insulators on silicon, germanium and other cubic channels", "design": {"channel": "InAlAs2", "host": "Zn", "guest": "Y", "share": 0.1, "nitrogen": 0}, "what": "one cell of amorphous Zn₀.₉Y₀.₁O₁.₀₅", "formula": "Y6Zn58O67", "method": "Quenched from the melt with the learned potential PET-MAD, which also gave the vibrations, and relaxed with its cell in r²SCAN (our DFT code). The gap with vibrations is from one snapshot, so its difference from the gap at rest is noisy. A gap is at Γ. It passes over one filled level for every 20 anions, and up to as many empty ones that are spread over fewer than ten atoms. The optical permittivity is from r²SCAN in VASP.", "check_against_measurements": {"summary": "This method failed its check, against internal photoemission from one group on 12 channels and photoemission from seven groups on silicon. Between channels, a change in the insulator's conduction edge over the channel's valence edge was 0.68 eV off (root mean square), where 0.5 was allowed and predicting no change gives 0.70. A change of insulator was 0.69 eV off for electrons, against 0.64, and 0.87 for holes, against 0.92. Without silica, both were about twice as far off as predicting no change. Against internal photoemission, the conduction edges of insulators other than silica lay 0.5 eV too low on silicon, on average, and 0.5 eV too high on germanium. Barriers for holes were 0.7 eV too high on average, and Al₂O₃'s and HfO₂'s on silicon 0.9 to 2.3 eV too high. Nine of the alloy channels weren't compared, SiGe among them. The channel's gap, which the barrier for electrons subtracts, is unchecked, as are the density, the permittivity and the bonds.", "properties": {}}, "caveats": ["By our own rule, a cell is partly crystallised if its cations' strongest Bragg peak is over half a perfect crystal's. Glassy ones have 0.15 to 0.4 of it, and some lie between.", "The hybrid's gaps of these glasses can miss those of real films by about 2 eV either way. Silica's is 9.9 eV against a measured 8.9 (Afanas'ev and Stesmans, 2000)."], "quench_ps": 15.3, "partly_crystallised": false, "density_g_cm3": 5.33, "optical_permittivity_zz": 4.19, "gap_ev": {"r2scan": 1.593, "hse06": 2.76, "dielectric_dependent_pbe0": 3.376, "dielectric_dependent_pbe0_with_vibrations": 3.218}, "cations": {"Y": {"anions_around": 6.167, "median_bond_angstrom": 2.318}, "Zn": {"anions_around": 3.914, "median_bond_angstrom": 1.975}}, "largest_force_left_ev_angstrom": 0.021, "structure_from_learned_potential": {"lattice_angstrom": [[11.926, 0.0, 0.0], [0.0, 11.926, 0.0], [0.0, 0.0, 11.926]], "sites_fractional": [["Zn", 0.0149, 0.6592, 0.7619], ["O", 0.224, 0.6568, 0.4219], ["O", 0.0925, 0.7563, 0.653], ["Zn", 0.3108, 0.0777, 0.1975], ["Zn", 0.6773, 0.6802, 0.4759], ["Zn", 0.3447, 0.9173, 0.3751], ["O", 0.145, 0.4212, 0.7721], ["O", 0.0329, 0.5906, 0.063], ["Zn", 0.2111, 0.2467, 0.4577], ["O", 0.9788, 0.0386, 0.1627], ["Y", 0.1654, 0.9848, 0.9423], ["Zn", 0.9113, 0.5527, 0.5174], ["O", 0.223, 0.9651, 0.2706], ["Y", 0.9811, 0.3195, 0.3274], ["Zn", 0.4831, 0.0705, 0.4934], ["O", 0.4255, 0.4943, 0.5497], ["Zn", 0.4826, 0.3529, 0.8818], ["Zn", 0.6401, 0.5018, 0.0811], ["O", 0.8759, 0.4311, 0.9163], ["Zn", 0.708, 0.6904, 0.9116], ["Zn", 0.658, 0.8919, 0.0577], ["Zn", 0.7019, 0.2853, 0.2684], ["O", 0.5144, 0.7149, 0.4585], ["Zn", 0.9789, 0.4104, 0.7956], ["O", 0.8181, 0.8856, 0.021], ["O", 0.665, 0.5592, 0.8139], ["Zn", 0.6704, 0.8955, 0.3716], ["O", 0.7079, 0.2606, 0.5472], ["O", 0.3694, 0.7132, 0.647], ["O", 0.7569, 0.4107, 0.1677], ["O", 0.5041, 0.1866, 0.9066], ["O", 0.3127, 0.9973, 0.0535], ["O", 0.2426, 0.4455, 0.1297], ["O", 0.7236, 0.5599, 0.574], ["O", 0.1061, 0.8473, 0.0502], ["Zn", 0.9579, 0.8788, 0.1104], ["O", 0.3677, 0.9493, 0.5333], ["Zn", 0.0835, 0.0292, 0.2953], ["Zn", 0.9474, 0.1458, 0.0448], ["Zn", 0.2594, 0.5224, 0.8459], ["Zn", 0.1112, 0.7198, 0.5072], ["O", 0.3029, 0.7074, 0.0565], ["Y", 0.5117, 0.5851, 0.7008], ["Zn", 0.7957, 0.5873, 0.7206], ["O", 0.428, 0.9815, 0.8055], ["O", 0.9953, 0.2982, 0.1222], ["O", 0.0847, 0.169, 0.3928], ["O", 0.3867, 0.8151, 0.2629], ["O", 0.6372, 0.8322, 0.2163], ["Zn", 0.5329, 0.1042, 0.766], ["O", 0.11, 0.3891, 0.4659], ["Zn", 0.8488, 0.3439, 0.0541], ["Zn", 0.3454, 0.5723, 0.1369], ["O", 0.9002, 0.9027, 0.7332], ["Zn", 0.835, 0.2231, 0.6516], ["Zn", 0.7406, 0.1345, 0.8742], ["O", 0.6103, 0.3769, 0.9806], ["O", 0.1589, 0.6529, 0.8451], ["Zn", 0.7609, 0.4971, 0.3028], ["O", 0.9123, 0.7679, 0.2247], ["O", 0.7717, 0.8147, 0.4752], ["Zn", 0.6111, 0.213, 0.0377], ["O", 0.6964, 0.6375, 0.3147], ["O", 0.7294, 0.2663, 0.7745], ["Zn", 0.8967, 0.5871, 0.9773], ["O", 0.7873, 0.1912, 0.0149], ["O", 0.5759, 0.0298, 0.0595], ["O", 0.6746, 0.0168, 0.7881], ["Zn", 0.9101, 0.81, 0.3884], ["Zn", 0.7332, 0.1252, 0.4522], ["O", 0.0465, 0.4891, 0.2668], ["O", 0.509, 0.5968, 0.1025], ["Zn", 0.3629, 0.6383, 0.495], ["Zn", 0.4748, 0.8278, 0.5796], ["O", 0.3216, 0.3699, 0.9081], ["Zn", 0.2787, 0.8481, 0.1459], ["O", 0.8696, 0.68, 0.8416], ["Zn", 0.4418, 0.0411, 0.9664], ["Zn", 0.0454, 0.1353, 0.7665], ["Zn", 0.5725, 0.049, 0.2191], ["Zn", 0.1456, 0.6961, 0.0015], ["Zn", 0.4526, 0.6829, 0.9707], ["Zn", 0.4502, 0.2314, 0.2945], ["O", 0.4687, 0.1677, 0.6273], ["O", 0.9823, 0.6649, 0.4256], ["O", 0.1006, 0.0491, 0.6298], ["O", 0.7085, 0.0384, 0.3074], ["Zn", 0.2456, 0.7521, 0.7395], ["O", 0.7551, 0.6238, 0.0553], ["O", 0.6213, 0.9926, 0.5083], ["O", 0.3186, 0.236, 0.1824], ["Y", 0.5145, 0.6927, 0.2688], ["Zn", 0.1049, 0.3633, 0.6226], ["O", 0.6034, 0.7944, 0.6798], ["Zn", 0.3886, 0.3409, 0.6059], ["Zn", 0.5539, 0.877, 0.81], ["Zn", 0.9957, 0.0695, 0.5068], ["O", 0.4427, 0.0665, 0.3275], ["Zn", 0.0543, 0.9068, 0.6958], ["Zn", 0.3065, 0.3128, 0.0498], ["O", 0.5015, 0.3884, 0.724], ["Zn", 0.7196, 0.4123, 0.5028], ["O", 0.4072, 0.5886, 0.848], ["O", 0.9908, 0.0622, 0.9069], ["O", 0.3917, 0.5324, 0.2965], ["O", 0.6255, 0.3999, 0.3682], ["O", 0.9472, 0.5288, 0.6749], ["O", 0.9609, 0.9638, 0.3842], ["O", 0.8632, 0.4363, 0.4168], ["O", 0.5748, 0.2218, 0.1971], ["Zn", 0.138, 0.5301, 0.3932], ["Y", 0.2887, 0.0463, 0.6833], ["Y", 0.7471, 0.9246, 0.6312], ["O", 0.2066, 0.1356, 0.8324], ["Zn", 0.2994, 0.3938, 0.273], ["O", 0.8342, 0.2138, 0.3291], ["O", 0.2023, 0.9054, 0.7851], ["Zn", 0.7169, 0.4076, 0.8591], ["Zn", 0.4819, 0.4495, 0.4057], ["O", 0.8457, 0.0813, 0.5698], ["O", 0.9827, 0.2711, 0.7003], ["O", 0.3562, 0.3096, 0.4031], ["O", 0.5809, 0.789, 0.9434], ["Zn", 0.2337, 0.2862, 0.7998], ["Zn", 0.9893, 0.631, 0.2264], ["O", 0.2501, 0.2556, 0.6235], ["Zn", 0.6012, 0.2783, 0.664], ["Zn", 0.8746, 0.9224, 0.8828], ["Zn", 0.0801, 0.4386, 0.1093], ["Zn", 0.7589, 0.7234, 0.1846], ["Zn", 0.8604, 0.0582, 0.2698]]}, "structure_after_r2scan": {"lattice_angstrom": [[11.701, -0.181, -0.066], [-0.181, 12.068, -0.115], [-0.066, -0.115, 11.913]], "sites_fractional": [["Zn", 0.0201, 0.6588, 0.76], ["O", 0.2327, 0.6797, 0.4191], ["O", 0.0978, 0.7533, 0.6506], ["Zn", 0.3181, 0.0691, 0.2044], ["Zn", 0.6789, 0.679, 0.476], ["Zn", 0.3226, 0.9027, 0.3811], ["O", 0.1471, 0.4219, 0.7723], ["O", 0.0332, 0.5937, 0.07], ["Zn", 0.2123, 0.2519, 0.4596], ["O", 0.9732, 0.0376, 0.1601], ["Y", 0.1586, 0.9898, 0.9438], ["Zn", 0.9419, 0.5438, 0.5099], ["O", 0.2142, 0.9636, 0.2719], ["Y", 0.9858, 0.3296, 0.3279], ["Zn", 0.4755, 0.0591, 0.4929], ["O", 0.4158, 0.5077, 0.5501], ["Zn", 0.4894, 0.3434, 0.8722], ["Zn", 0.6379, 0.5023, 0.0809], ["O", 0.8806, 0.4316, 0.9179], ["Zn", 0.714, 0.6953, 0.91], ["Zn", 0.6566, 0.8904, 0.0586], ["Zn", 0.7036, 0.2951, 0.2656], ["O", 0.5133, 0.7156, 0.4546], ["Zn", 0.9791, 0.4116, 0.7945], ["O", 0.8157, 0.8763, 0.0137], ["O", 0.6705, 0.5577, 0.8168], ["Zn", 0.6642, 0.8926, 0.3774], ["O", 0.7037, 0.2665, 0.544], ["O", 0.384, 0.7295, 0.6583], ["O", 0.7593, 0.4187, 0.1706], ["O", 0.5063, 0.1793, 0.9053], ["O", 0.3096, 0.9971, 0.0542], ["O", 0.2417, 0.4285, 0.111], ["O", 0.697, 0.5607, 0.5811], ["O", 0.1085, 0.847, 0.0485], ["Zn", 0.9562, 0.8758, 0.1072], ["O", 0.3453, 0.9477, 0.5327], ["Zn", 0.0804, 0.0384, 0.2948], ["Zn", 0.9475, 0.1517, 0.0512], ["Zn", 0.2652, 0.5211, 0.8446], ["Zn", 0.109, 0.7215, 0.5011], ["O", 0.3026, 0.7001, 0.0628], ["Y", 0.5243, 0.5902, 0.6997], ["Zn", 0.7967, 0.5894, 0.7138], ["O", 0.4319, 0.9689, 0.81], ["O", 0.9951, 0.3014, 0.1278], ["O", 0.0807, 0.1777, 0.3938], ["O", 0.3849, 0.8256, 0.2593], ["O", 0.6402, 0.8323, 0.2184], ["Zn", 0.5475, 0.0854, 0.7732], ["O", 0.1199, 0.4049, 0.4674], ["Zn", 0.8487, 0.3501, 0.0564], ["Zn", 0.3342, 0.5616, 0.1358], ["O", 0.9022, 0.8988, 0.7313], ["Zn", 0.8309, 0.2271, 0.651], ["Zn", 0.7552, 0.1457, 0.8726], ["O", 0.6125, 0.3751, 0.9804], ["O", 0.1655, 0.6525, 0.8439], ["Zn", 0.7561, 0.5034, 0.3079], ["O", 0.9173, 0.7681, 0.2235], ["O", 0.7729, 0.8155, 0.4764], ["Zn", 0.6112, 0.2123, 0.0367], ["O", 0.6907, 0.6398, 0.3131], ["O", 0.7262, 0.269, 0.7725], ["Zn", 0.8974, 0.589, 0.9784], ["O", 0.7875, 0.1976, 0.0193], ["O", 0.5769, 0.0255, 0.0644], ["O", 0.6969, 0.0183, 0.7933], ["Zn", 0.9085, 0.8153, 0.3853], ["Zn", 0.7438, 0.1443, 0.4454], ["O", 0.0649, 0.4948, 0.2707], ["O", 0.5027, 0.5876, 0.1136], ["Zn", 0.3621, 0.6553, 0.5092], ["Zn", 0.4874, 0.8353, 0.5757], ["O", 0.3295, 0.3649, 0.9009], ["Zn", 0.2704, 0.8483, 0.1425], ["O", 0.8766, 0.6762, 0.8402], ["Zn", 0.4425, 0.0352, 0.9685], ["Zn", 0.0422, 0.1345, 0.7642], ["Zn", 0.5734, 0.0497, 0.2225], ["Zn", 0.1446, 0.6958, 0.9994], ["Zn", 0.4525, 0.6735, 0.9786], ["Zn", 0.4583, 0.2333, 0.2991], ["O", 0.4731, 0.143, 0.6371], ["O", 0.9766, 0.6696, 0.4186], ["O", 0.0997, 0.0486, 0.6313], ["O", 0.7034, 0.0387, 0.3244], ["Zn", 0.2512, 0.7577, 0.7444], ["O", 0.7534, 0.6246, 0.0537], ["O", 0.5921, 0.9525, 0.5178], ["O", 0.3211, 0.2259, 0.1719], ["Y", 0.508, 0.7018, 0.2662], ["Zn", 0.1062, 0.3686, 0.6201], ["O", 0.6187, 0.781, 0.692], ["Zn", 0.3773, 0.3656, 0.612], ["Zn", 0.537, 0.8519, 0.809], ["Zn", 0.994, 0.0713, 0.5094], ["O", 0.4446, 0.0728, 0.3304], ["Zn", 0.0573, 0.9024, 0.6924], ["Zn", 0.3113, 0.2976, 0.0363], ["O", 0.5057, 0.388, 0.7155], ["Zn", 0.7093, 0.419, 0.5048], ["O", 0.4137, 0.5878, 0.846], ["O", 0.9807, 0.0703, 0.906], ["O", 0.3537, 0.522, 0.3005], ["O", 0.6124, 0.4032, 0.3669], ["O", 0.9479, 0.5265, 0.6696], ["O", 0.9558, 0.9704, 0.3832], ["O", 0.8592, 0.4378, 0.4179], ["O", 0.578, 0.2193, 0.1959], ["Zn", 0.1931, 0.5292, 0.3751], ["Y", 0.2934, 0.0438, 0.6862], ["Y", 0.748, 0.9219, 0.6335], ["O", 0.2056, 0.1367, 0.8345], ["Zn", 0.2925, 0.3685, 0.2541], ["O", 0.8356, 0.2181, 0.3212], ["O", 0.2011, 0.9078, 0.7896], ["Zn", 0.7182, 0.4105, 0.8576], ["Zn", 0.4662, 0.4552, 0.4039], ["O", 0.8377, 0.0848, 0.5686], ["O", 0.9847, 0.2718, 0.6983], ["O", 0.3564, 0.3093, 0.3972], ["O", 0.579, 0.782, 0.9475], ["Zn", 0.2306, 0.2851, 0.7956], ["Zn", 0.9994, 0.6346, 0.2401], ["O", 0.2539, 0.2611, 0.6226], ["Zn", 0.5905, 0.2648, 0.6599], ["Zn", 0.8642, 0.9343, 0.8783], ["Zn", 0.0782, 0.4445, 0.1085], ["Zn", 0.7596, 0.7218, 0.1851], ["Zn", 0.8553, 0.0586, 0.2696]]}, "run_times": ["r²SCAN and HSE06 on the channel's crystal in our DFT code (8 atoms): 322 s on 16 vCPUs (Intel Xeon).", "melt, quench and vibrations of the glass with PET-MAD, 6 runs (131 atoms): 2,338 to 2,551 s each on 4 vCPUs (AMD EPYC).", "r²SCAN relaxation of the glass in our DFT code, 6 runs (131 atoms): 335 to 768 s each on 16 vCPUs (Intel Xeon).", "levels of the glass in our DFT code, once with HSE06 and twice with dielectric-dependent PBE0, 6 runs (131 atoms): 613 to 1,417 s each on 16 vCPUs (AMD EPYC, Intel Xeon).", "melt and quench of the insulator on the channel with PET-MAD, 10 runs (295 atoms): 610 to 1,778 s each on 16 vCPUs (AMD EPYC, Intel Xeon).", "r²SCAN relaxation of the stack in our DFT code, 10 runs (295 atoms): 332 to 806 s each on 16 vCPUs (AMD EPYC, Intel Xeon)."]}